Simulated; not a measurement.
{"formula": "AgBr", "space_group": "Fm-3m", "property": "sound speeds, the Debye temperature, and rough estimates of the thermal conductivity", "method": {"name": "Christoffel's equation for sound, starting from the crystal as relaxed in r²SCAN", "program": "VASP 6.6.1", "run_in": "r²SCAN", "by_quantity": ["Debye temperature, longitudinal speed of sound, transverse speed of sound: r²SCAN, from the elastic constants"], "in_general": "The elastic constants, from strained cells in the ground state's own method, give the speeds and the Debye temperature. Cahill's model gives the conductivity of a glass, and Slack's formula a rough one for the crystal, with no scattering calculated and the anharmonicity guessed from Poisson's ratio. In our test on 51 measured crystals, with r²SCAN's elastic constants, Slack's was typically off by a factor of 2.6, either way. The ground state's own program gives the stresses. Our own scripts fit the elastic constants to them, and apply the published formulas."}, "values": {"longitudinal_sound_speed_of_a_polycrystal_in_km/s": 3.02, "shear_sound_speed_of_a_polycrystal_in_km/s": 1.25, "Debye_mean_of_the_sound_speeds_in_km/s": 1.4, "highest_sound_speed_in_any_direction_in_km/s": 3.21, "lowest_sound_speed_in_any_direction_in_km/s": 1.07, "acoustic_impedance_of_a_polycrystal_in_MRayl": 19.5, "Debye_temperature_from_the_elastic_constants_in_K": 144, "least_lattice_thermal_conductivity_at_300_K_by_Cahill's_model_in_W/(m_K)": 0.36, "lattice_thermal_conductivity_at_300_K_by_Slack's_formula_in_W/(m_K)": 0.7}, "structure": {"cell": {"a": 5.785}, "sites": [["Ag", "4a", 0, 0, 0], ["Br", "4b", 0.5, 0.5, 0.5]], "relaxed_in": "r²SCAN", "starting_structure": "a measured one from the Crystallography Open Database"}, "notes_on_the_results": {"notes": ["Sound, from the elastic constants by VASP's r²SCAN: in a polycrystal 3.02 km/s lengthwise and 1.25 in shear, from a bulk modulus of 45.4 GPa, a shear modulus of 10.1 GPa and a density of 6.44 g/cm³. Its acoustic impedance is 19.5 MRayl.", "The three waves' speeds in km/s are 3.21, 1.07 and 1.07 along a. Over all directions they range from 1.07 to 3.21.", "Debye temperature: 144 K, from a mean speed of 1.40 km/s, which is over the single crystal's directions and weights the slowest waves most.", "Cahill's model gives 0.36 W/(m K) at 300 K for the conductivity that its lattice would have as a glass, which is roughly the least that it could have.", "Slack's formula gives 0.75 W/(m K) at 300 K, for 2 atoms in the primitive cell and a Grüneisen parameter of 2.58, which is only guessed from Poisson's ratio, 0.40. No scattering of phonons was calculated."]}, "run_times": {"this_calculation": ["The learned potential PET-OMat, finite-difference Hessian to precondition DFT's relaxation, 2 runs (2 atoms): 1 s each on 4 vCPUs (AMD EPYC).", "VASP, r²SCAN relaxation in a fixed cell for the elastic constants, 2 runs (2 atoms, 7×7×7 k-mesh, 1 step): 23 to 26 s each on 4 vCPUs (AMD EPYC).", "Together these used 3.4 vCPU-minutes."]}}